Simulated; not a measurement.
{"formula": "Ti2Ni2GaSb", "space_group": "I-42d", "property": "band gap under pressure", "method": {"name": "r²SCAN, from cells of slightly less and more volume with the shape and atoms relaxed, at 0 K", "program": "dft", "known_error": "In our tests of r²SCAN on nine mostly stiff crystals without moments, the gap's dE/d ln V was on average 1.0 eV from the measured one and its dE/dP 7 meV per GPa, though a soft crystal's error per GPa can be many times that."}, "notes": ["The slopes leave out spin–orbit coupling, which can change them.", "The remaining notes are on the crystal's structure and ground state.", "In an intermetallic compound, boride, carbide or silicide of a transition metal, the gap in r²SCAN can be too wide as well as too narrow."], "caution": "Some of these results are doubtful; see the notes after them.", "values": {"gap_slope_with_pressure_meV_per_GPa": 5.3, "gap_slope_with_log_volume_eV": -0.76, "least_direct_gap_slope_with_log_volume_eV": -0.76, "hydrostatic_bulk_modulus_GPa": 143}, "structure": {"cell": {"a": 5.783, "c": 11.537}, "sites": [["Ti", "8c", 0, 0, 0.2422], ["Ni", "8d", 0.2453, 0.25, 0.125], ["Ga", "4a", 0, 0, 0], ["Sb", "4b", 0, 0, 0.5]], "relaxed_in": "r²SCAN", "starting_structure": "a calculated one from the Open Quantum Materials Database"}, "ground_state": {"method": "r²SCAN", "program": "dft", "energy_above_hull_meV_per_atom": 0, "band_gap_eV": 0.63, "band_gap_with_spin_orbit_eV": 0.62, "magnetic_order": "none"}, "notes_on_the_results": {"notes": ["With 2% less and more volume (steps of 0.02 in ln V), and the shape and atoms relaxed, the pressure changes by +2.98 and −2.72 GPa, which is a bulk modulus of 143 GPa. Each 1% of volume changes a by 0.33% and c by 0.34%.", "The r²SCAN gap changes by +15 meV when squeezed and by −15 meV when stretched, so dE/d ln V is −0.76 eV and dE/dP is 5.3 meV per GPa.", "The gap stays direct, so the least direct gap has nearly the same slope.", "A slope of under 1 eV in the volume is within the method's error, so even its sign is unsure."]}, "run_times": {"this_property": ["r²SCAN relaxation in a fixed cell, 5 runs (12 atoms, 200 k-points): from 8 s (2 steps) to 21 s (4 steps) on 16 vCPUs (AMD EPYC), summing to 73 s.", "r²SCAN single point with band energies, 3 runs (12 atoms, 147 k-points, bands at 37 k-points): 31 to 33 s each on 4 vCPUs (AMD EPYC), summing to 96 s.", "Together these used 26 vCPU-minutes."]}}